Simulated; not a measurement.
{"series": "recombinative desorption, as the site's atoms change (reaction: H* + H* → H₂(g); crystal: Si₀.₅Ge₀.₅; face: (001)-2×1; cover of the other sites: H; site: the two atoms of one dimer; strain: that of growth on Si)", "what_changes": "the site's atoms", "about": "These values are gathered from the members' own records, and the series may have further members that aren't given here. A pair of members is compared in the methods that have both. The methods disagree on it if two put it in opposite orders, each by more than any stated margin, and it's otherwise too close to tell if one is within that margin. Signs are counted likewise. A percentage is null where the mean size is within the margin. Agreement between methods doesn't show that they're right.", "quantities": [{"quantity": "the barrier from the lowest earlier minimum on the surface to the saddle, in eV", "methods_and_checks": ["Plane-wave PAW DFT on slabs in the DFT code, with no zero-point terms. A learned potential proposed the structures, r²SCAN+rVV10 converged them, and any other method is a single point on those. This sort of step missed our check against measurements. Against 6 measured barriers to the desorption of H₂ from Si, Ge and diamond, and of HCl and HBr from Ge, with zero-point terms added and the lowest of our mechanisms for each, r²SCAN+rVV10 was off by 0.33 eV on average (15% of their mean size), and too high in 4. On the same structures the error was 0.34 eV (15%) in HSE06-D3(BJ), 0.43 eV (19%) in rev-vdW-DF2, 0.49 eV (21%) in RPBE. Of 8 differences over 0.3 eV between those cases, r²SCAN+rVV10 had the right sign in 8, and was off by 0.63 eV (39%) on average. Most of the references rest on desorption peaks with an assumed prefactor, and are uncertain by about 15%. The largest misses, on diamond, are each for one mechanism. RPBE has no dispersion term, so can put a state that dispersion binds, as it does a large adsorbed molecule, far too high. The methods' agreement is therefore also counted without it. A value “on a cluster” is a hybrid's on the slab, corrected to the named method on a cluster that is cut from it, and so isn't independent of that hybrid's."], "members": [{"member": "at the two atoms of one dimer (Ge–H and Ge–H)", "note": "Its own record lists a doubt.", "r²SCAN+rVV10": 2.24, "HSE06-D3(BJ)": 2.26, "rev-vdW-DF2": 1.97, "RPBE": 2.01, "ωB97M-V on a cluster": 2.5}, {"member": "at the two atoms of one dimer (Si–H and Ge–H)", "note": "Its own record lists a doubt.", "r²SCAN+rVV10": 2.24, "HSE06-D3(BJ)": 2.23, "rev-vdW-DF2": 1.98, "RPBE": 2.01, "ωB97M-V on a cluster": 2.44}, {"member": "at the two atoms of one dimer (Si–H and Si–H)", "r²SCAN+rVV10": 2.67, "CCSD(T) on a cluster": 2.93, "HSE06-D3(BJ)": 2.64, "rev-vdW-DF2": 2.48, "RPBE": 2.49, "ωB97M-V": 2.93}], "agreement": {"margin": 0.03, "all methods but RPBE and ωB97M-V on a cluster and CCSD(T) on a cluster": {"on_each_member's_sign": {"agree": 3, "disagree": 0}, "on_each_pair's_order": {"agree": 2, "disagree": 0, "too_close_to_tell": 1}}, "all methods": {"on_each_member's_sign": {"agree": 3, "disagree": 0}, "on_each_pair's_order": {"agree": 2, "disagree": 0, "too_close_to_tell": 1}}, "HSE06-D3(BJ) against r²SCAN+rVV10": {"on_each_member's_sign": {"agree": 3, "disagree": 0}, "on_each_pair's_order": {"agree": 2, "disagree": 0, "too_close_to_tell": 1}, "mean_difference": -0.00667, "mean_absolute_difference_as_percent_of_the_mean_size": 0.8, "mean_absolute_difference_in_changes_between_members_as_percent_of_their_mean_size": 11.6}, "rev-vdW-DF2 against r²SCAN+rVV10": {"on_each_member's_sign": {"agree": 3, "disagree": 0}, "on_each_pair's_order": {"agree": 2, "disagree": 0, "too_close_to_tell": 1}, "mean_difference": -0.24, "mean_absolute_difference_as_percent_of_the_mean_size": 10.1, "mean_absolute_difference_in_changes_between_members_as_percent_of_their_mean_size": 18.6}, "RPBE against r²SCAN+rVV10": {"on_each_member's_sign": {"agree": 3, "disagree": 0}, "on_each_pair's_order": {"agree": 2, "disagree": 0, "too_close_to_tell": 1}, "mean_difference": -0.213, "mean_absolute_difference_as_percent_of_the_mean_size": 9.0, "mean_absolute_difference_in_changes_between_members_as_percent_of_their_mean_size": 11.6}, "ωB97M-V on a cluster against r²SCAN+rVV10": {"on_each_member's_sign": {"agree": 2, "disagree": 0}, "on_each_pair's_order": {"agree": 0, "disagree": 0, "too_close_to_tell": 1}, "mean_difference": 0.23, "mean_absolute_difference_as_percent_of_the_mean_size": 10.3, "mean_absolute_difference_in_changes_between_members_as_percent_of_their_mean_size": null}}}, {"quantity": "the largest rise on the whole way from the reactants to the products, any desorption included, in eV", "methods_and_checks": ["Plane-wave PAW DFT on slabs in the DFT code, with no zero-point terms. A learned potential proposed the structures, r²SCAN+rVV10 converged them, and any other method is a single point on those. This sort of step missed our check against measurements. Against 6 measured barriers to the desorption of H₂ from Si, Ge and diamond, and of HCl and HBr from Ge, with zero-point terms added and the lowest of our mechanisms for each, r²SCAN+rVV10 was off by 0.33 eV on average (15% of their mean size), and too high in 4. On the same structures the error was 0.34 eV (15%) in HSE06-D3(BJ), 0.43 eV (19%) in rev-vdW-DF2, 0.49 eV (21%) in RPBE. Of 8 differences over 0.3 eV between those cases, r²SCAN+rVV10 had the right sign in 8, and was off by 0.63 eV (39%) on average. Most of the references rest on desorption peaks with an assumed prefactor, and are uncertain by about 15%. The largest misses, on diamond, are each for one mechanism. RPBE has no dispersion term, so can put a state that dispersion binds, as it does a large adsorbed molecule, far too high. The methods' agreement is therefore also counted without it. A value “on a cluster” is a hybrid's on the slab, corrected to the named method on a cluster that is cut from it, and so isn't independent of that hybrid's."], "members": [{"member": "at the two atoms of one dimer (Ge–H and Ge–H)", "note": "Its own record lists a doubt.", "r²SCAN+rVV10": 2.24, "HSE06-D3(BJ)": 2.26, "rev-vdW-DF2": 1.97, "RPBE": 2.01, "ωB97M-V on a cluster": 2.5}, {"member": "at the two atoms of one dimer (Si–H and Ge–H)", "note": "Its own record lists a doubt.", "r²SCAN+rVV10": 2.24, "HSE06-D3(BJ)": 2.23, "rev-vdW-DF2": 1.98, "RPBE": 2.01, "ωB97M-V on a cluster": 2.44}, {"member": "at the two atoms of one dimer (Si–H and Si–H)", "r²SCAN+rVV10": 2.67, "CCSD(T) on a cluster": 2.93, "HSE06-D3(BJ)": 2.64, "rev-vdW-DF2": 2.48, "RPBE": 2.49, "ωB97M-V": 2.93}], "agreement": {"margin": 0.03, "all methods but RPBE and ωB97M-V on a cluster and CCSD(T) on a cluster": {"on_each_member's_sign": {"agree": 3, "disagree": 0}, "on_each_pair's_order": {"agree": 2, "disagree": 0, "too_close_to_tell": 1}}, "all methods": {"on_each_member's_sign": {"agree": 3, "disagree": 0}, "on_each_pair's_order": {"agree": 2, "disagree": 0, "too_close_to_tell": 1}}, "HSE06-D3(BJ) against r²SCAN+rVV10": {"on_each_member's_sign": {"agree": 3, "disagree": 0}, "on_each_pair's_order": {"agree": 2, "disagree": 0, "too_close_to_tell": 1}, "mean_difference": -0.00667, "mean_absolute_difference_as_percent_of_the_mean_size": 0.8, "mean_absolute_difference_in_changes_between_members_as_percent_of_their_mean_size": 11.6}, "rev-vdW-DF2 against r²SCAN+rVV10": {"on_each_member's_sign": {"agree": 3, "disagree": 0}, "on_each_pair's_order": {"agree": 2, "disagree": 0, "too_close_to_tell": 1}, "mean_difference": -0.24, "mean_absolute_difference_as_percent_of_the_mean_size": 10.1, "mean_absolute_difference_in_changes_between_members_as_percent_of_their_mean_size": 18.6}, "RPBE against r²SCAN+rVV10": {"on_each_member's_sign": {"agree": 3, "disagree": 0}, "on_each_pair's_order": {"agree": 2, "disagree": 0, "too_close_to_tell": 1}, "mean_difference": -0.213, "mean_absolute_difference_as_percent_of_the_mean_size": 9.0, "mean_absolute_difference_in_changes_between_members_as_percent_of_their_mean_size": 11.6}, "ωB97M-V on a cluster against r²SCAN+rVV10": {"on_each_member's_sign": {"agree": 2, "disagree": 0}, "on_each_pair's_order": {"agree": 0, "disagree": 0, "too_close_to_tell": 1}, "mean_difference": 0.23, "mean_absolute_difference_as_percent_of_the_mean_size": 10.3, "mean_absolute_difference_in_changes_between_members_as_percent_of_their_mean_size": null}}}, {"quantity": "the reaction energy, in eV", "methods_and_checks": ["Plane-wave PAW DFT on slabs in the DFT code, with no zero-point terms. A learned potential proposed the structures, r²SCAN+rVV10 converged them, and any other method is a single point on those. This sort of step missed our check against measurements. Against 6 measured barriers to the desorption of H₂ from Si, Ge and diamond, and of HCl and HBr from Ge, with zero-point terms added and the lowest of our mechanisms for each, r²SCAN+rVV10 was off by 0.33 eV on average (15% of their mean size), and too high in 4. On the same structures the error was 0.34 eV (15%) in HSE06-D3(BJ), 0.43 eV (19%) in rev-vdW-DF2, 0.49 eV (21%) in RPBE. Of 8 differences over 0.3 eV between those cases, r²SCAN+rVV10 had the right sign in 8, and was off by 0.63 eV (39%) on average. Most of the references rest on desorption peaks with an assumed prefactor, and are uncertain by about 15%. The largest misses, on diamond, are each for one mechanism. RPBE has no dispersion term, so can put a state that dispersion binds, as it does a large adsorbed molecule, far too high. The methods' agreement is therefore also counted without it. A value “on a cluster” is a hybrid's on the slab, corrected to the named method on a cluster that is cut from it, and so isn't independent of that hybrid's."], "members": [{"member": "at the two atoms of one dimer (Ge–H and Ge–H)", "note": "Its own record lists a doubt.", "r²SCAN+rVV10": 1.42, "HSE06-D3(BJ)": 1.42, "rev-vdW-DF2": 1.01, "RPBE": 0.87, "ωB97M-V on a cluster": 1.52}, {"member": "at the two atoms of one dimer (Si–H and Ge–H)", "note": "Its own record lists a doubt.", "r²SCAN+rVV10": 1.77, "HSE06-D3(BJ)": 1.76, "rev-vdW-DF2": 1.38, "RPBE": 1.25, "ωB97M-V on a cluster": 1.86}, {"member": "at the two atoms of one dimer (Si–H and Si–H)", "r²SCAN+rVV10": 2.17, "CCSD(T) on a cluster": 2.23, "HSE06-D3(BJ)": 2.14, "rev-vdW-DF2": 1.86, "RPBE": 1.73, "ωB97M-V": 2.33}], "agreement": {"margin": 0.03, "all methods but RPBE and ωB97M-V on a cluster and CCSD(T) on a cluster": {"on_each_member's_sign": {"agree": 3, "disagree": 0}, "on_each_pair's_order": {"agree": 3, "disagree": 0}}, "all methods": {"on_each_member's_sign": {"agree": 3, "disagree": 0}, "on_each_pair's_order": {"agree": 3, "disagree": 0}}, "HSE06-D3(BJ) against r²SCAN+rVV10": {"on_each_member's_sign": {"agree": 3, "disagree": 0}, "on_each_pair's_order": {"agree": 3, "disagree": 0}, "mean_difference": -0.0133, "mean_absolute_difference_as_percent_of_the_mean_size": 0.7, "mean_absolute_difference_in_changes_between_members_as_percent_of_their_mean_size": 4.0}, "rev-vdW-DF2 against r²SCAN+rVV10": {"on_each_member's_sign": {"agree": 3, "disagree": 0}, "on_each_pair's_order": {"agree": 3, "disagree": 0}, "mean_difference": -0.37, "mean_absolute_difference_as_percent_of_the_mean_size": 20.7, "mean_absolute_difference_in_changes_between_members_as_percent_of_their_mean_size": 13.3}, "RPBE against r²SCAN+rVV10": {"on_each_member's_sign": {"agree": 3, "disagree": 0}, "on_each_pair's_order": {"agree": 3, "disagree": 0}, "mean_difference": -0.503, "mean_absolute_difference_as_percent_of_the_mean_size": 28.2, "mean_absolute_difference_in_changes_between_members_as_percent_of_their_mean_size": 14.7}, "ωB97M-V on a cluster against r²SCAN+rVV10": {"on_each_member's_sign": {"agree": 2, "disagree": 0}, "on_each_pair's_order": {"agree": 1, "disagree": 0}, "mean_difference": 0.095, "mean_absolute_difference_as_percent_of_the_mean_size": 6.0, "mean_absolute_difference_in_changes_between_members_as_percent_of_their_mean_size": 2.9}}}]}